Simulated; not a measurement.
{"material": "amorphous Si₀.₉Mg₀.₁O₁.₉ on GaN", "family": "amorphous insulators on GaN and silicon carbide", "design": {"channel": "GaN", "host": "Si", "guest": "Mg", "share": 0.1, "nitrogen": 0}, "what": "one cell of amorphous Si₀.₉Mg₀.₁O₁.₉", "formula": "Mg4O76Si36", "method": "Quenched from the melt with the learned potential PET-MAD, which also gave the vibrations, and relaxed with its cell in r²SCAN (our DFT code). The gap with vibrations is from one snapshot, so its difference from the gap at rest is noisy. A gap is at Γ. It passes over one filled level for every 20 anions, and up to as many empty ones that are spread over fewer than ten atoms. The optical permittivity is from r²SCAN in VASP.", "check_against_measurements": {"summary": "Barriers for holes were compared with 18 photoemission values from three groups, mostly of simple oxides on GaN. A change of insulator within one group's values was 0.63 eV off, against 1.03 eV for predicting no change, but among the metal oxides alone it was hardly better than predicting no change. Barriers for electrons failed the same check (1.6 eV off, no better than no change), and oxynitrides, the interface's own dipole and the other properties are unchecked.", "properties": {"barrier for holes": {"bar": "missed, with an error in a change of 0.63 eV, where 0.5 was allowed and predicting no change gives 1.03", "least_change_taken_as_resolved": "0.65 eV"}}, "failed": {"barrier for electrons": "an error in a change of 1.63 eV, against a bar of 0.50 and 1.60 for predicting no change"}}, "known_limit": "Against 12 measured cases on GaN and SiC, ten of this method's conduction edges were within about 0.8 eV, as often high as low. MgO's was about 3 eV too low, and that of an oxide of Al and Ti 1.5 eV too high. So a change in the barrier for electrons between insulators was no better than predicting none.", "caveats": ["By our own rule, a cell is partly crystallised if its cations' strongest Bragg peak is over half a perfect crystal's. Glassy ones have 0.15 to 0.4 of it, and some lie between.", "The hybrid's gaps of these glasses can miss those of real films by about 2 eV either way. Silica's is 9.9 eV against a measured 8.9 (Afanas'ev and Stesmans, 2000), and MgO's barriers on GaN are 2.3 eV for holes and 0.1 for electrons, against a measured 1.2 and 2.8 (Supardan and colleagues, 2019)."], "quench_ps": 13.8, "partly_crystallised": false, "density_g_cm3": 2.314, "optical_permittivity_zz": 2.203, "gap_ev": {"r2scan": 5.206, "hse06": 6.31, "dielectric_dependent_pbe0": 9.175, "dielectric_dependent_pbe0_with_vibrations": 9.197}, "cations": {"Mg": {"anions_around": 4.0, "median_bond_angstrom": 1.978}, "Si": {"anions_around": 4.0, "median_bond_angstrom": 1.619}}, "largest_force_left_ev_angstrom": 0.023, "structure_from_learned_potential": {"lattice_angstrom": [[11.887, 0.0, 0.0], [0.0, 11.887, 0.0], [0.0, 0.0, 11.887]], "sites_fractional": [["O", 0.2818, 0.8115, 0.3799], ["O", 0.1293, 0.6716, 0.6848], ["O", 0.5775, 0.4642, 0.5732], ["O", 0.4854, 0.0692, 0.5783], ["Si", 0.4429, 0.7093, 0.8515], ["Si", 0.8599, 0.0449, 0.1049], ["Si", 0.8349, 0.3855, 0.3818], ["Si", 0.1528, 0.5383, 0.1955], ["O", 0.6819, 0.3321, 0.074], ["O", 0.0676, 0.5424, 0.5152], ["O", 0.2552, 0.1344, 0.8886], ["Si", 0.5651, 0.9236, 0.8626], ["O", 0.7957, 0.8605, 0.6653], ["O", 0.0591, 0.4654, 0.7234], ["Si", 0.0832, 0.3307, 0.7395], ["Si", 0.1749, 0.0226, 0.8819], ["Si", 0.7854, 0.6039, 0.7086], ["O", 0.0659, 0.5651, 0.0927], ["O", 0.9068, 0.6101, 0.6471], ["Si", 0.476, 0.9495, 0.6379], ["O", 0.8376, 0.8379, 0.277], ["Si", 0.9789, 0.178, 0.2978], ["O", 0.5504, 0.7894, 0.8464], ["Si", 0.5371, 0.5069, 0.9204], ["O", 0.1305, 0.9023, 0.2278], ["O", 0.5681, 0.2559, 0.4955], ["Si", 0.3388, 0.1388, 0.3434], ["O", 0.9229, 0.2843, 0.3568], ["O", 0.8739, 0.3739, 0.0849], ["O", 0.0237, 0.1014, 0.3994], ["O", 0.1652, 0.9864, 0.0157], ["O", 0.0044, 0.6681, 0.8964], ["O", 0.8319, 0.7074, 0.0247], ["Si", 0.985, 0.1056, 0.7251], ["O", 0.4181, 0.2667, 0.6603], ["O", 0.9551, 0.7104, 0.426], ["O", 0.2271, 0.2833, 0.0524], ["O", 0.6908, 0.9612, 0.8324], ["O", 0.0553, 0.0747, 0.836], ["Si", 0.0909, 0.908, 0.0968], ["Si", 0.6248, 0.9022, 0.1038], ["Si", 0.0137, 0.9972, 0.486], ["O", 0.5503, 0.9253, 0.2107], ["Si", 0.3322, 0.594, 0.026], ["O", 0.9069, 0.5009, 0.3716], ["O", 0.4922, 0.5846, 0.8162], ["O", 0.7455, 0.3836, 0.2799], ["O", 0.7425, 0.7804, 0.4684], ["Si", 0.6996, 0.365, 0.7919], ["O", 0.1041, 0.7793, 0.0513], ["Si", 0.3893, 0.8051, 0.4668], ["Si", 0.8835, 0.7338, 0.9023], ["Si", 0.2293, 0.2639, 0.9185], ["O", 0.6853, 0.6671, 0.6401], ["O", 0.1039, 0.5986, 0.306], ["O", 0.112, 0.9088, 0.4566], ["O", 0.6341, 0.5823, 0.9784], ["O", 0.7669, 0.3674, 0.4963], ["Si", 0.1963, 0.9122, 0.348], ["Mg", 0.7907, 0.9878, 0.3212], ["O", 0.6557, 0.0232, 0.3842], ["Si", 0.0952, 0.6559, 0.9961], ["O", 0.9869, 0.2414, 0.7017], ["Si", 0.0395, 0.5782, 0.6436], ["O", 0.8964, 0.932, 0.4591], ["O", 0.3502, 0.2011, 0.4637], ["O", 0.7864, 0.3017, 0.8767], ["O", 0.5541, 0.9486, 0.9954], ["Si", 0.8108, 0.9357, 0.777], ["O", 0.0752, 0.2062, 0.2066], ["O", 0.4823, 0.8852, 0.4095], ["O", 0.6426, 0.7666, 0.0993], ["Si", 0.3233, 0.3476, 0.7114], ["Si", 0.4571, 0.1988, 0.5486], ["O", 0.8406, 0.1536, 0.0254], ["O", 0.8812, 0.0996, 0.2335], ["Mg", 0.2427, 0.5847, 0.7671], ["O", 0.2535, 0.0341, 0.349], ["O", 0.9639, 0.9611, 0.0841], ["O", 0.1986, 0.3026, 0.672], ["O", 0.2761, 0.5866, 0.1499], ["Si", 0.6972, 0.7967, 0.5946], ["Si", 0.7585, 0.4207, 0.1514], ["Si", 0.7117, 0.6554, 0.0645], ["Mg", 0.4629, 0.5651, 0.6081], ["Si", 0.0074, 0.5873, 0.4023], ["Si", 0.7978, 0.2831, 0.01], ["O", 0.3981, 0.7058, 0.9834], ["O", 0.5822, 0.866, 0.6137], ["O", 0.3226, 0.3385, 0.8505], ["O", 0.7945, 0.6772, 0.8209], ["Si", 0.5405, 0.9832, 0.334], ["O", 0.5862, 0.3943, 0.8648], ["O", 0.4176, 0.6834, 0.5084], ["Si", 0.1895, 0.2795, 0.1823], ["O", 0.2153, 0.6007, 0.9412], ["O", 0.6744, 0.2918, 0.6822], ["O", 0.7589, 0.4788, 0.7478], ["O", 0.8908, 0.8656, 0.866], ["O", 0.4595, 0.091, 0.31], ["Mg", 0.2334, 0.8172, 0.6909], ["O", 0.3342, 0.4791, 0.6805], ["O", 0.1635, 0.4068, 0.2217], ["O", 0.3415, 0.7195, 0.7651], ["O", 0.108, 0.3109, 0.8729], ["Si", 0.6439, 0.3512, 0.5592], ["O", 0.3619, 0.8827, 0.5886], ["O", 0.7428, 0.976, 0.1147], ["Si", 0.8602, 0.8041, 0.4025], ["O", 0.86, 0.0581, 0.7475], ["O", 0.7417, 0.5561, 0.154], ["O", 0.4245, 0.4942, 0.0028], ["O", 0.0293, 0.0403, 0.6129], ["O", 0.4747, 0.9748, 0.7737], ["O", 0.2122, 0.9248, 0.8026], ["O", 0.2914, 0.2286, 0.2536]]}, "structure_after_r2scan": {"lattice_angstrom": [[11.851, 0.085, 0.066], [0.085, 11.716, 0.012], [0.066, 0.012, 12.012]], "sites_fractional": [["O", 0.287, 0.8145, 0.3809], ["O", 0.1283, 0.6749, 0.6792], ["O", 0.5858, 0.4624, 0.5802], ["O", 0.48, 0.0694, 0.5759], ["Si", 0.4406, 0.7084, 0.8517], ["Si", 0.8619, 0.0401, 0.1054], ["Si", 0.8364, 0.3855, 0.3795], ["Si", 0.1488, 0.5358, 0.1921], ["O", 0.6836, 0.325, 0.0767], ["O", 0.0669, 0.5445, 0.5106], ["O", 0.2539, 0.1348, 0.8821], ["Si", 0.5575, 0.9284, 0.8641], ["O", 0.7927, 0.8609, 0.6715], ["O", 0.0605, 0.4681, 0.7192], ["Si", 0.0832, 0.3315, 0.7382], ["Si", 0.1739, 0.0225, 0.8801], ["Si", 0.7876, 0.6033, 0.7117], ["O", 0.0631, 0.5649, 0.0905], ["O", 0.9061, 0.613, 0.6439], ["Si", 0.4712, 0.9515, 0.6407], ["O", 0.8272, 0.8494, 0.2847], ["Si", 0.9788, 0.1749, 0.2929], ["O", 0.5459, 0.792, 0.8471], ["Si", 0.5394, 0.5022, 0.9182], ["O", 0.1433, 0.9106, 0.2277], ["O", 0.5762, 0.2537, 0.4991], ["Si", 0.3377, 0.1424, 0.3443], ["O", 0.9301, 0.2884, 0.3485], ["O", 0.8739, 0.3745, 0.086], ["O", 0.0162, 0.0982, 0.3975], ["O", 0.1666, 0.9896, 0.0135], ["O", 0.0096, 0.6789, 0.899], ["O", 0.8328, 0.7002, 0.0263], ["Si", 0.9836, 0.1056, 0.7245], ["O", 0.4207, 0.2686, 0.6587], ["O", 0.9523, 0.7143, 0.4218], ["O", 0.2253, 0.2813, 0.0487], ["O", 0.6819, 0.9694, 0.8308], ["O", 0.053, 0.0738, 0.8342], ["Si", 0.0996, 0.9097, 0.0995], ["Si", 0.6256, 0.9029, 0.0993], ["Si", 0.0109, 0.9955, 0.4873], ["O", 0.5613, 0.924, 0.2128], ["Si", 0.332, 0.5887, 0.0243], ["O", 0.9034, 0.5045, 0.3704], ["O", 0.4939, 0.5827, 0.8164], ["O", 0.7448, 0.3799, 0.2815], ["O", 0.7392, 0.7798, 0.4759], ["Si", 0.706, 0.3603, 0.7924], ["O", 0.1168, 0.7782, 0.0578], ["Si", 0.3933, 0.8056, 0.4677], ["Si", 0.883, 0.7355, 0.9061], ["Si", 0.2279, 0.2653, 0.9155], ["O", 0.6838, 0.6669, 0.6488], ["O", 0.1013, 0.5987, 0.302], ["O", 0.1076, 0.9039, 0.4535], ["O", 0.6384, 0.5754, 0.9738], ["O", 0.774, 0.3619, 0.4957], ["Si", 0.199, 0.916, 0.3513], ["Mg", 0.791, 0.0018, 0.3366], ["O", 0.6496, 0.035, 0.3866], ["Si", 0.0981, 0.6577, 0.9975], ["O", 0.9866, 0.2433, 0.7009], ["Si", 0.0396, 0.5809, 0.6382], ["O", 0.8909, 0.9336, 0.4673], ["O", 0.3588, 0.2135, 0.4572], ["O", 0.7922, 0.2996, 0.8794], ["O", 0.5478, 0.9518, 0.9966], ["Si", 0.8045, 0.9399, 0.7805], ["O", 0.0764, 0.1954, 0.2011], ["O", 0.488, 0.8832, 0.4099], ["O", 0.6387, 0.765, 0.0895], ["Si", 0.3232, 0.3484, 0.7108], ["Si", 0.4602, 0.2023, 0.5465], ["O", 0.8506, 0.1513, 0.0259], ["O", 0.8773, 0.1001, 0.2322], ["Mg", 0.2384, 0.5855, 0.7667], ["O", 0.2492, 0.0416, 0.3669], ["O", 0.969, 0.9556, 0.0915], ["O", 0.2001, 0.3, 0.6727], ["O", 0.2741, 0.5797, 0.1468], ["Si", 0.6954, 0.797, 0.6015], ["Si", 0.7557, 0.4164, 0.1534], ["Si", 0.7097, 0.6507, 0.0617], ["Mg", 0.4658, 0.5633, 0.6103], ["Si", 0.0054, 0.5892, 0.3991], ["Si", 0.802, 0.2808, 0.0114], ["O", 0.3958, 0.7032, 0.9826], ["O", 0.5792, 0.8676, 0.6184], ["O", 0.3214, 0.341, 0.8484], ["O", 0.8001, 0.6751, 0.8235], ["Si", 0.5418, 0.9833, 0.3331], ["O", 0.5892, 0.3878, 0.862], ["O", 0.4219, 0.6822, 0.5098], ["Si", 0.187, 0.2749, 0.1774], ["O", 0.2158, 0.5965, 0.9404], ["O", 0.6855, 0.2857, 0.6832], ["O", 0.7654, 0.4756, 0.7494], ["O", 0.8808, 0.8704, 0.873], ["O", 0.4526, 0.085, 0.3027], ["Mg", 0.2318, 0.8166, 0.6888], ["O", 0.333, 0.4811, 0.6788], ["O", 0.1543, 0.4021, 0.2184], ["O", 0.3401, 0.7185, 0.7657], ["O", 0.1062, 0.3144, 0.8708], ["Si", 0.6526, 0.3474, 0.5628], ["O", 0.3607, 0.8832, 0.5881], ["O", 0.7452, 0.9723, 0.0994], ["Si", 0.8533, 0.8077, 0.4058], ["O", 0.8576, 0.0608, 0.7471], ["O", 0.7325, 0.553, 0.1554], ["O", 0.4272, 0.4889, 0.0012], ["O", 0.0291, 0.0399, 0.6121], ["O", 0.4667, 0.9792, 0.7747], ["O", 0.2116, 0.9218, 0.8029], ["O", 0.2892, 0.2275, 0.2504]]}, "run_times": ["r²SCAN and HSE06 on the channel's crystal in our DFT code (4 atoms): 11 s on 16 vCPUs (Intel Xeon).", "melt, quench and vibrations of the glass with PET-MAD, 6 runs (116 atoms): 1,085 to 1,237 s each on 4 vCPUs (Intel Xeon).", "r²SCAN relaxation of the glass in our DFT code, 6 runs (116 atoms): 180 to 485 s each on 16 vCPUs (AMD EPYC, Intel Xeon).", "levels of the glass in our DFT code, once with HSE06 and twice with dielectric-dependent PBE0, 6 runs (116 atoms): 208 to 313 s each on 16 vCPUs (AMD EPYC).", "melt and quench of the insulator on the channel with PET-MAD, 10 runs (299 atoms): 1,183 to 1,968 s each on 16 vCPUs (AMD EPYC).", "r²SCAN relaxation of the stack in our DFT code, 10 runs (389 atoms): 320 to 684 s each on 16 vCPUs (AMD EPYC)."]}